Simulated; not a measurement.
{"formula": "Rb2CaCd2O4", "space_group": "C2/m", "property": "band gap", "method": {"name": "HSE06, without phonons or spin–orbit coupling, but for the values that name the coupling", "program": "dft", "known_error": "In our tests on 31 oxides and halides of Zn, Cd, Ga, In, Ge, Sn or Sb, HSE06's gap was nearly always narrower than the measured one, by 0.55 eV on average."}, "notes": ["HSE06's band edges were sought on its k-mesh, at points where the ground state's bands lie at or near their edges, and where its own levels pointed to a narrower gap. So a place that symmetry doesn't fix is usually taken from those bands, and is only rough.", "Coordinates of k are in the reciprocal axes of the conventional cell."], "structure": {"cell": {"a": 13.093, "b": 3.683, "c": 9.131, "beta": 129.7}, "sites": [["Rb", "4i", 0.1753, 0, 0.7829], ["Ca", "2a", 0, 0, 0], ["Cd", "4i", 0.3706, 0, 0.6312], ["O", "4i", 0.2161, 0, 0.3262], ["O", "4i", 0.4389, 0, 0.1056]], "relaxed_in": "r²SCAN", "starting_structure": "a calculated one from the Alexandria database"}, "values": {"band_gap_eV": 2.54, "gap_type": "indirect", "valence_top_at": "near k = (0.33, 0, 0.25)", "conduction_bottom_at": "Γ", "least_direct_gap_eV": 2.6, "least_direct_gap_at": "Γ", "band_gap_with_spin_orbit_eV": 2.54}, "ground_state": {"method": "r²SCAN", "program": "dft", "energy_above_hull_meV_per_atom": 29, "band_gap_eV": 1.65, "magnetic_order": "none"}, "notes_on_the_results": {"notes": ["Spin–orbit coupling doesn't change the gap in r²SCAN on this structure, and so is taken not to change HSE06's."]}, "run_times": {"this_property": ["HSE06 single point with band energies (9 atoms, 72 k-points, bands at 5 k-points): 19 s on 16 vCPUs (Intel Xeon).", "r²SCAN+SOC single point with band energies (9 atoms, 60 k-points, with a search for the band edges over many further k-points): 7 s on 16 vCPUs (AMD EPYC).", "Together these used 6.9 vCPU-minutes.", "Of these, the runs added for a study of the band edges with spin–orbit coupling (methods run: r²SCAN+SOC) used 1.9 vCPU-minutes.", "A calculation may also rest on runs that weren't added for it."]}}